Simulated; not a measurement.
{"formula": "Ba3CaTa2O9", "space_group": "P-3m1", "property": "lattice thermal conductivity", "of": {"temperature_K": 300}, "method": {"name": "harmonic phonons by finite displacements in r²SCAN", "program": "Our DFT code for the forces and phonopy 4.13 for the interpolation, with our own scripts for the force constants and sums", "known_error": "In our tests of r²SCAN, 11 of 136 crystals with a measured structure had an imaginary mode, and in 7 crystals whose lowest mode was at 20i to 73i cm⁻¹, VASP's lay within 9 cm⁻¹ of it."}, "notes": ["The values leave out spin–orbit coupling.", "The remaining notes are on the crystal's structure and ground state.", "In a wide-gap oxide of Ti, V, Nb, Ta, Mo or W, the gap in r²SCAN is typically 0 to 15% below the measured edge of absorption, by our tests."], "caution": "Some of these results are doubtful; see the notes after them.", "values": {"conductivity_W_per_m_K": null}, "structure": {"cell": {"a": 5.908, "c": 7.298}, "sites": [["Ba", "1a", 0, 0, 0], ["Ba", "2d", "1/3", "2/3", 0.3324], ["Ca", "1b", 0, 0, 0.5], ["Ta", "2d", "1/3", "2/3", 0.8316], ["O", "3e", 0.5, 0, 0], ["O", "6i", 0.1772, 0.8228, 0.687]], "relaxed_in": "r²SCAN", "starting_structure": "a calculated one from the Materials Project"}, "ground_state": {"method": "r²SCAN", "program": "our DFT code", "energy_above_hull_meV_per_atom": 0, "magnetic_order": "none"}, "notes_on_the_results": {"notes": ["No conductivity was calculated, since the Boltzmann equation needs every phonon to be real.", "There are imaginary modes at 1 of the 4 wavevectors that were calculated. The lowest calculated mode is 47i cm⁻¹ at A. It has 100% of its kinetic energy on O, and moves the atoms mostly perpendicular to c. O moves furthest. So the crystal would distort at 0 K, unless zero-point motion prevents it. Heat can make such a structure stable, which harmonic phonons can't show."]}, "run_times": {"this_property": ["Our DFT code, r²SCAN single point, 17 runs (15 atoms, 4×4×4 k-mesh): 12 to 21 s each on 4 vCPUs (AMD EPYC), summing to 5.4 min.", "Our DFT code, r²SCAN single point, 36 runs (30 atoms, 32 k-points): 10 to 42 s each on 16 vCPUs, summing to 8.3 min.", "Our DFT code, r²SCAN DFPT permittivity and Born charges with their ground state (15 atoms, 4×4×4 k-mesh, further k-points of its own for the field's response): 12 s on 16 vCPUs (AMD EPYC).", "phonopy, phonon spectrum and thermal properties from given force constants (15 atoms): 4 s on 4 vCPUs (AMD EPYC).", "phonopy, phonon density of states from given force constants (15 atoms): 3 s on 4 vCPUs (AMD EPYC).", "Together these used 2.6 vCPU-hours."]}}